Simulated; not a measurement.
{"formula": "CsCuCoBr5", "space_group": "P-1", "property": "orbital make-up of the electronic states", "method": {"name": "r²SCAN+U+rVV10 (U = 2.3 eV on Co), with Löwdin's projections of the states", "program": "our DFT code", "known_error": "In our tests on eleven compounds of Cr to Ni, VASP's U, which acts on other orbitals than our DFT code's, gave the d states 1 to 9 points more of the valence edge, in one made the lowest empty state another band's, and moved the d states' centre up by up to 0.4 eV and the anion's p down by up to 0.6 in the five where those were compared, while another choice of orbitals often changes a share by 10 to 60% of itself."}, "notes": ["Our DFT code projects the states on free atoms' orbitals, made orthogonal by Löwdin's method, and our own script averages over energy, so counts and shares are approximate.", "A shell's centre is the mean energy of the middle 80% of its filled states, over all its element's atoms, and its marks are the means around their 10% and 90% points. Its count includes its share of the bonds, so a formally empty shell has one too.", "Energies are from the valence-band top, and states are counted down to −12 eV, or −17 for Cs 5p and Br 4p. A shell may have gaps between its marks, so its centre is a mean and needn't be a level. Weight in a distant band can pull a mark far out, and the centre too.", "The U lowers the filled states of the shell that it acts on and raises the empty ones, so these figures depend on its size.", "The shares of the highest filled and the lowest empty state are means over any states that are degenerate with them. Those within 0.3 eV can differ, since a flatter band nearby can outweigh that state.", "The rest of the states lies in shells that aren't named, such as most elements' outer s, or in no orbital, as between the atoms. Most metals' empty p shells aren't projected on, so their neighbours' counts and shares take in part of that weight.", "The empty d shell of Cs isn't projected on, so the other atoms' shares take in part of that weight.", "These states are calculated without spin–orbit coupling, which would split Br 4p and Cs 5p.", "The remaining notes are on the crystal's structure and ground state.", "r²SCAN binds monovalent Cu in halides too weakly against divalent Cu and the metal, by 0.3 to 0.5 eV for each Cu atom in our tests against measurement. So it makes the real CuCl, CuBr and CuI unstable, and halides with less Cu too stable.", "r²SCAN+U+rVV10 can choose the wrong magnetic order, or give one to a crystal that really has none.", "With a U, an order of the d orbitals can distort a crystal far more than it really does."], "caution": "The crystal's structure or ground state is in some doubt; see the notes after the results.", "values": {"filled_shells": {"Cs 5p": {"electrons_per_atom": 6.0, "centre_eV": -7.17, "lower_mark_eV": -7.3, "upper_mark_eV": -6.9}, "Cu 3d": {"electrons_per_atom": 9.5, "centre_eV": -2.38, "lower_mark_eV": -3.9, "upper_mark_eV": -1.0}, "Co 3d": {"electrons_per_atom": 7.3, "centre_eV": -3.88, "lower_mark_eV": -5.5, "upper_mark_eV": -1.4}, "Br 4p": {"electrons_per_atom": 5.5, "centre_eV": -2.21, "lower_mark_eV": -4.4, "upper_mark_eV": -0.8}}, "shares_within_0.3_eV_of_the_valence_band_top_percent": {"Br 4p": 76, "Cu 3d": 19, "Co 3d": 4, "the rest": 2}, "shares_within_0.3_eV_of_the_conduction_band_bottom_percent": {"Br 4p": 51, "Cu 3d": 45, "Co 3d": 1, "the rest": 3}, "shares_of_the_highest_filled_state_percent": {"Br 4p": 78, "Cu 3d": 17, "Co 3d": 4, "the rest": 2}, "shares_of_the_lowest_empty_state_percent": {"Br 4p": 49, "Cu 3d": 46, "Co 3d": 1, "the rest": 3}, "other_spins_edge_below_the_valence_band_top_eV": 0.23, "other_spins_edge_above_the_conduction_band_bottom_eV": 1.97, "top_and_bottom_have_opposite_spins": true}, "structure": {"cell": {"a": 7.284, "b": 7.465, "c": 9.776, "alpha": 98.21, "beta": 109.15, "gamma": 105.08}, "sites": [["Cs", "2i", 0.2957, 0.6123, 0.3396], ["Cu", "1a", 0, 0, 0], ["Cu", "1b", 0, 0, 0.5], ["Co", "2i", 0.345, 0.74, 0.8185], ["Br", "2i", 0.162, 0.072, 0.3279], ["Br", "2i", 0.1615, 0.7494, 0.9855], ["Br", "2i", 0.2058, 0.4295, 0.6519], ["Br", "2i", 0.3133, 0.2522, 0.0267], ["Br", "2i", 0.328, 0.9648, 0.6646]], "relaxed_in": "r²SCAN+U+rVV10 (U = 2.3 eV on Co)", "starting_structure": "a calculated one from the Alexandria database"}, "ground_state": {"method": "r²SCAN+U+rVV10", "program": "our DFT code", "energy_above_hull_meV_per_atom": 46, "magnetic_order": "ferrimagnetic", "kind_of_order_is_decided_in_this_method": false}, "notes_on_the_results": {"notes": ["The highest energy at which Cs 5p holds most of the states is −7.03 eV, and the next band begins 1.30 eV above that.", "The remaining notes are on the crystal's structure and ground state.", "The crystal's relaxation moved far from the starting structure.", "The crystal's relaxation began in space group C2/c with 16 atoms in the primitive cell, and didn't keep that symmetry.", "The magnetic order is undecided, since the order that was lowest in rougher runs has no final run on this structure.", "The pattern of the opposed spins is in doubt, since the order that was lowest in rougher runs seems to lack a change of structure by which the ground state gained.", "The electrons with a U may settle in several states, and this is the lowest that a search found in this cell.", "The crystal has moments on Cu, which has no U, and in our tests on such compounds so narrow a gap in r²SCAN+U+rVV10 was typically a seventh of HSE06's."]}, "run_times": {"this_property": ["Our DFT code, r²SCAN+U+rVV10 single point with density of states (16 atoms, 100 k-points, 504-point k-mesh for the density of states, spin-polarised): 6.9 min on 16 vCPUs (Intel Xeon)."]}}